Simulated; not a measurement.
{"formula": "Ba2Rh3AgSn4", "space_group": "P-4m2", "property": "plasma frequency and Fermi velocity", "method": {"name": "r²SCAN", "program": "The DFT code and BoltzTraP2 26.3.1", "known_error": "In our tests on 28 metals, its plasma frequencies missed the measured ones by 13% in the median and were mostly too high, most of all in the magnets Fe and FeSn, at 1.7 and 2.6 times the measured."}, "notes": ["BoltzTraP2 interpolated the bands from 576 irreducible k-points. The sums over the Fermi surface are at 300 K, without spin–orbit coupling. The plasma frequency is Drude's, unscreened. All electrons are taken to have one mean free path λ, which isn't calculated. Correlations that make electrons heavier are left out."], "values": {"plasma_frequency_eV": 3.73, "rms_fermi_velocity_1e5_m_per_s": 4.44, "resistivity_times_mean_free_path_1e-16_ohm_m2": 16.6, "lowest_plasma_frequency_eV": 2.2, "highest_plasma_frequency_eV": 4.29, "resistivity_times_mean_free_path_along_best_axis_1e-16_ohm_m2": 12.5, "resistivity_times_mean_free_path_along_worst_axis_1e-16_ohm_m2": 46.3}, "structure": {"cell": {"a": 4.76, "c": 10.643}, "sites": [["Ba", "2g", 0, 0.5, 0.246], ["Rh", "1a", 0, 0, 0], ["Rh", "2g", 0, 0.5, 0.6211], ["Ag", "1b", 0.5, 0.5, 0], ["Sn", "1c", 0.5, 0.5, 0.5], ["Sn", "1d", 0, 0, 0.5], ["Sn", "2g", 0, 0.5, 0.8722]], "relaxed_in": "r²SCAN", "starting_structure": "a calculated one from the Alexandria database"}, "ground_state": {"method": "r²SCAN", "program": "dft", "energy_above_hull_meV_per_atom": 58, "magnetic_order": "none"}, "notes_on_the_results": {"notes": ["The plasma frequency is 4.29 eV in the ab plane and 2.20 along c, with a root mean square of 3.73. On their own k-mesh, these sums have 0.65 states per eV and atom at the Fermi level.", "The resistivity times λ is 12.5 × 10⁻¹⁶ Ω m² in the ab plane and 46.3 along c, with a harmonic mean of 16.6."]}, "run_times": {"this_property": ["r²SCAN single point with band energies (10 atoms, 192 k-points, bands at 40 k-points): 27 s on 4 vCPUs (AMD EPYC).", "r²SCAN single point with band energies, 6 runs (10 atoms, 192 k-points): from 20 s (bands at 228 k-points) to 43 s (bands at 320 k-points) on 16 vCPUs (AMD EPYC), summing to 3.4 min.", "BoltzTraP2, band interpolation and Boltzmann transport, 4 runs (10 atoms, 8 bands): from 4 s (40 irreducible k-points) to 7 s (576 irreducible k-points) on 4 vCPUs (AMD EPYC), summing to 20 s.", "Together these used 57 vCPU-minutes."]}}